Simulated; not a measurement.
{"material": "V₃Rh on Cd₂SeTe(001)", "family": "metallic compounds on III–V and II–VI semiconductors", "design": {"semiconductor": "Cd2SeTe", "face": "(001)", "contact": "V3Rh"}, "name": "V₃Rh on Cd₂SeTe(001)", "semiconductor": "Cd2SeTe", "semiconductor_face": "(001)", "contact": "V3Rh", "contact_structure": "relaxed from COD 1538188", "contact_space_group": "Pm-3n", "spin": "none, so any magnetic order is left out", "terminating_element": null, "segregated_element": null, "method": "Periodic cells of alternating semiconductor and contact, each with two interfaces and its own orientation of the contact, which takes the strain. The learned potential PET-MAD chose each cell's endings and arrangement. Our DFT code then relaxed all but the semiconductor's middle in r²SCAN (PAW, 480 eV). A barrier joins r²SCAN's Fermi level to the bulk's HSE06 band edges through the electrostatic potential in that middle, with spin–orbit coupling in the valence edge. It and the interface energy are means of the cell's two interfaces. The interface energy is against the bulk semiconductor and the strained contact, whose strain energy is the learned potential's, at the chemical potentials given, which are in the middle of any range that is left free, and against the pure element for any added atoms. That with no reservoir has each cell at the potentials that favour it least, of those that the two crystals allow with the difference between the two mixed elements held as given. A relaxation has settled once its forces are under 0.12 eV/Å and the next step promises under 0.03 eV, or once they are under 0.35 eV/Å and two steps have gained under 0.03 eV.", "check_against_measurements": {"summary": "This method failed its comparison with measurements on such contacts. Against 47 published barriers of cleanly laid contacts on III–V crystals, nearly all pure metals and two on an antimony-covered face, it was 0.30 eV off (root mean square), and 0.19 eV too low on average. The difference between two contacts on one crystal was 0.22 eV off, which is worse than the 0.17 eV of predicting none, though the difference between two semiconductors under one metal did beat that. These compounds, the ordered alloys and interface energies are unchecked. So these values are this method's, and aren't known to be a real contact's.", "properties": {}}, "notes": ["with one cell, the barrier is that of the arrangement found, and another search could give a different one", "every interface is clean and at 0 K; the search lets the outer 3 to 4 Å of each crystal mix, which for a reactive metal can take up most or all of the contact, as that may be only 11 Å thick", "the search is short and can miss the lowest arrangement, and the barriers have no image lowering or band bending", "the k-mesh is shifted to leave out the zone's centre, so states at a band's very edge aren't sampled; a negative barrier means that the Fermi level lies in the band, and its size is rough", "VASP supplied the band edges' small steps from the k-mesh to the true extrema, and the spin–orbit shift", "the two mixed elements' chemical potentials differ as the energies of formation of CdSe and CdTe do, or as nearly as the contact allows", "Cd₂SeTe is an ordered crystal, which stands for the alloy with equal parts", "a parent compound's calculated gap is 0.2 to 0.4 eV too narrow, so this crystal's is probably narrower than the real alloy's", "the comparison with measurements above has no II–VI crystal; in a separate one, electron barriers on ZnS, ZnTe and CdTe were nearly 0.4 eV too low"], "caution": "Some of these results are doubtful; see the notes after them.", "electron_barrier_eV": 0.13, "hole_barrier_eV": 0.97, "hse06_band_gap_eV": 1.1, "interface_energy_J_per_m2": 1.18, "interface_energy_with_no_reservoir_J_per_m2": 1.61, "values_are": "means over the cells", "cells_without_a_result": 0, "barrier_standard_error_eV": 0.14, "barrier_standard_error_is": "from the 0.14 eV by which such a contact's cells usually scatter", "chemical_potentials_against_the_elements_eV": {"Cd": -0.55, "Se": -0.95, "Te": -0.55, "V": -0.24, "Rh": -0.73}, "cells": [{"contact_face": "(100)", "contact_strains_percent": [-5.2, -5.2], "area_angstrom2": 40.5, "formula": "Cd16Rh12Se11Te9V36", "electron_barrier_eV": 0.13, "hole_barrier_eV": 0.97, "interface_energy_J_per_m2": 1.18, "k_mesh": [4, 4, 1], "largest_force_eV_per_angstrom": 0.087, "relaxation_settled": true, "thickest_mixed_layer_angstrom": 0.0, "contact_atoms": 48, "contact_atoms_over_3.6_angstrom_from_the_semiconductors": 32, "structure_from_the_learned_potential": {"lattice_angstrom": [[4.5, 4.501, 0.0], [-4.5, 4.501, 0.0], [1.797, -2.257, 42.019]], "species": ["V", "V", "V", "V", "V", "V", "Rh", "Rh", "V", "V", "Se", "Se", "Te", "Se", "Cd", "Cd", "Te", "Te", "Cd", "Cd", "Se", "Se", "Cd", "Cd", "Te", "Te", "Cd", "Cd", "Se", "Se", "Cd", "Cd", "Te", "Te", "Cd", "Cd", "Se", "Se", "Cd", "Cd", "Te", "Te", "Cd", "Cd", "Se", "Se", "Rh", "Rh", "V", "V", "V", "V", "V", "V", "V", "V", "V", "V", "Rh", "Rh", "V", "V", "V", "V", "Rh", "Rh", "V", "V", "V", "V", "V", "V", "V", "V", "Rh", "Rh", "V", "V", "V", "V", "Rh", "Rh", "V", "V"], "cartesian_positions_angstrom": [[-4.47, 4.509, -18.518], [-0.061, 4.509, -18.515], [1.083, 6.78, -17.442], [1.083, 2.241, -17.442], [-1.112, 2.279, -17.44], [-1.112, 6.742, -17.438], [2.233, 4.511, -17.34], [-2.267, 4.512, -17.1], [0.184, 4.515, -15.943], [4.279, 4.515, -15.943], [-0.011, 6.765, -15.208], [-0.012, 2.263, -15.208], [-2.265, 4.511, -14.353], [2.234, 4.506, -14.24], [2.246, 6.651, -12.672], [2.248, 2.371, -12.668], [-0.007, 2.248, -10.983], [-0.002, 6.753, -10.982], [-0.014, 4.499, -9.276], [-4.498, 4.5, -9.274], [2.244, 4.501, -7.812], [-2.256, 4.5, -7.803], [-2.25, 6.751, -6.324], [2.25, 6.751, -6.324], [0.0, 6.751, -4.631], [0.0, 2.25, -4.631], [0.0, 0.0, -2.94], [0.0, 4.501, -2.94], [2.25, 4.501, -1.47], [-2.25, 4.501, -1.47], [-2.25, 6.751, 0.0], [2.25, 6.751, 0.0], [0.0, 6.751, 1.693], [0.0, 2.25, 1.693], [0.0, 0.0, 3.384], [0.0, 4.501, 3.384], [2.25, 4.501, 4.854], [-2.25, 4.501, 4.854], [-2.25, 6.751, 6.324], [2.25, 6.751, 6.324], [0.001, 6.739, 8.027], [0.0, 2.24, 8.027], [-4.46, 4.498, 9.814], [0.038, 4.481, 9.818], [-2.148, 6.746, 11.05], [-2.22, 2.241, 11.076], [-2.802, 4.52, 12.237], [1.698, 4.47, 12.245], [-0.459, 7.852, 12.557], [-0.499, 1.142, 12.564], [-0.498, 3.343, 12.563], [-0.465, 5.635, 12.56], [1.777, 2.244, 13.586], [1.774, 6.746, 13.602], [2.878, 4.494, 14.819], [-1.622, 4.494, 14.818], [-3.819, 4.495, 14.865], [0.681, 4.494, 14.867], [-0.469, 2.245, 14.95], [-0.475, 6.746, 14.946], [1.78, 2.245, 16.11], [1.781, 6.746, 16.113], [-0.474, 5.636, 17.345], [-0.474, 1.137, 17.352], [-2.72, 4.497, 17.31], [1.78, 4.495, 17.31], [-0.473, 7.863, 17.347], [-0.474, 3.36, 17.354], [1.778, 2.247, 18.554], [1.779, 6.748, 18.554], [-1.608, 4.497, 19.771], [2.892, 4.499, 19.771], [0.672, 4.498, 19.768], [-3.828, 4.5, 19.767], [-0.472, 6.75, 19.789], [-0.472, 2.249, 19.809], [1.777, 2.249, 21.018], [1.784, 6.75, 21.018], [-0.47, 5.648, 22.23], [-0.47, 1.157, 22.28], [-2.721, 4.501, 22.19], [1.779, 4.501, 22.191], [-0.47, 7.86, 22.23], [-0.469, 3.35, 22.283]]}, "structure_relaxed_in_r2scan": {"lattice_angstrom": [[4.5, 4.501, 0.0], [-4.5, 4.501, 0.0], [1.742, -2.265, 42.076]], "species": ["V", "V", "V", "V", "V", "V", "Rh", "Rh", "V", "V", "Se", "Se", "Te", "Se", "Cd", "Cd", "Te", "Te", "Cd", "Cd", "Se", "Se", "Cd", "Cd", "Te", "Te", "Cd", "Cd", "Se", "Se", "Cd", "Cd", "Te", "Te", "Cd", "Cd", "Se", "Se", "Cd", "Cd", "Te", "Te", "Cd", "Cd", "Se", "Se", "Rh", "Rh", "V", "V", "V", "V", "V", "V", "V", "V", "V", "V", "Rh", "Rh", "V", "V", "V", "V", "Rh", "Rh", "V", "V", "V", "V", "V", "V", "V", "V", "Rh", "Rh", "V", "V", "V", "V", "Rh", "Rh", "V", "V"], "cartesian_positions_angstrom": [[-4.495, 4.511, -18.542], [-0.03, 4.511, -18.544], [1.105, 6.76, -17.46], [1.105, 2.262, -17.46], [-1.131, 2.258, -17.458], [-1.131, 6.764, -17.458], [2.234, 4.511, -17.405], [-2.264, 4.511, -17.233], [0.076, 4.511, -15.978], [4.393, 4.51, -15.978], [-0.011, 6.761, -15.237], [-0.011, 2.26, -15.238], [-2.263, 4.512, -14.252], [2.237, 4.512, -14.222], [2.241, 6.632, -12.631], [2.241, 2.392, -12.631], [-0.009, 2.256, -10.938], [-0.009, 6.757, -10.938], [-0.015, 4.506, -9.243], [-4.493, 4.506, -9.243], [2.246, 4.502, -7.791], [-2.254, 4.502, -7.776], [-2.25, 6.751, -6.324], [2.25, 6.751, -6.324], [0.0, 6.751, -4.631], [0.0, 2.25, -4.631], [0.0, 0.0, -2.94], [0.0, 4.501, -2.94], [2.25, 4.501, -1.47], [-2.25, 4.501, -1.47], [-2.25, 6.751, 0.0], [2.25, 6.751, 0.0], [0.0, 6.751, 1.693], [0.0, 2.25, 1.693], [0.0, 0.0, 3.384], [0.0, 4.501, 3.384], [2.25, 4.501, 4.854], [-2.25, 4.501, 4.854], [-2.25, 6.751, 6.324], [2.25, 6.751, 6.324], [0.018, 6.749, 8.025], [0.017, 2.249, 8.024], [-4.408, 4.502, 9.837], [0.092, 4.494, 9.838], [-2.064, 6.747, 11.029], [-2.083, 2.246, 11.038], [-2.791, 4.505, 12.174], [1.708, 4.487, 12.175], [-0.468, 7.88, 12.607], [-0.48, 1.116, 12.613], [-0.48, 3.375, 12.612], [-0.47, 5.612, 12.608], [1.677, 2.246, 13.514], [1.667, 6.746, 13.518], [2.831, 4.496, 14.831], [-1.669, 4.496, 14.831], [-3.867, 4.496, 14.856], [0.633, 4.497, 14.856], [-0.549, 2.246, 14.958], [-0.552, 6.747, 14.956], [1.716, 2.246, 16.117], [1.72, 6.747, 16.117], [-0.52, 5.634, 17.348], [-0.519, 1.133, 17.356], [-2.763, 4.496, 17.337], [1.737, 4.496, 17.338], [-0.52, 7.859, 17.348], [-0.519, 3.359, 17.356], [1.726, 2.246, 18.593], [1.726, 6.747, 18.593], [-1.661, 4.495, 19.814], [2.84, 4.498, 19.814], [0.624, 4.495, 19.807], [-3.877, 4.498, 19.807], [-0.521, 6.747, 19.8], [-0.521, 2.246, 19.814], [1.723, 2.246, 21.054], [1.738, 6.747, 21.056], [-0.517, 5.65, 22.264], [-0.518, 1.146, 22.312], [-2.769, 4.497, 22.25], [1.731, 4.496, 22.25], [-0.517, 7.844, 22.263], [-0.517, 3.346, 22.312]]}}], "notes_on_the_results": {"notes": ["in cell 1 the two interfaces together are rich in the semiconductor's anions, as the search could choose among a face's endings and add atoms; a real contact with fewer to draw on could have another barrier", "at electron barriers under 0.14 eV the Fermi level is inside r²SCAN's own conduction band, whose electrons may hold the barrier up", "the search could add or remove atoms at the chemical potentials given, as if from a reservoir, and the interface energy includes what that gained; had the two crystals been their only source, with pure elements left over or the alloy's proportions shifted, the same cells would give 1.61 J/m², or less if those elements reacted in turn", "along (001) this ordered alloy is a stack of pure planes, and the search tried only three of each face's four endings, so which parent compound's layer meets the contact, and a surplus of up to a plane, may come from that limit or from only a slight preference"]}, "run_times": ["structure search with the learned potential PET-MAD (84 atoms): 386 s on 16 vCPUs (Intel Xeon).", "r²SCAN relaxation in our DFT code (84 atoms): 142 s on 16 vCPUs (AMD EPYC).", "r²SCAN single point in our DFT code (84 atoms): 248 s on 16 vCPUs (AMD EPYC)."]}